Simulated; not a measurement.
{"material": "amorphous Si₈₉Ti₁₁ oxide", "family": "silicate glasses and oxynitrides", "design": {"base": "Si", "second": "Ti", "second_percent": 11, "third": null, "third_percent": 0, "fourth": null, "fourth_percent": 0, "nitrogen": 0}, "nominal_atomic_percent": {"O": 66.67, "Si": 29.67, "Ti": 3.67}, "method": "One cell of this glass, which learned potentials quenched from the melt and DFT then relaxed. One cell's values scatter about the glass's. Springs kept the hot anions from pairing. So fast a quench leaves more disorder than a real glass has, and the composition may really crystallise or unmix. VASP then calculated the cells in r²SCAN+rVV10 at one k-point, without spin. A cell counts as relaxed if no force is over 0.15 eV/Å. A learned potential proposes how the ions follow a strain or a field, and directions in which it slides are pinned. That can leave one cell's modulus a fifth too high. The moduli are Voigt's averages, an upper bound. Neighbours are counted within 1.32 times the cation's usual distance to its three nearest anions, and their means are over the cations. The mean bond length averages each kind of bond's median. The formation energy is from the elements' crystals and molecules, whose runs had their own cutoff and k-meshes, with no correction. The electrons' responses are plain r²SCAN's. The spectrum is of independent electrons on a finer mesh, with the empty bands raised by HSE06's shift. Tauc's line is fitted where α is 30,000 to 100,000 per cm, and no gap is given where it ends well below the cells' lowest transitions. The index is at 633 nm, from ε∞ in a finite field, with that spectrum's dispersion.", "check_against_measurements": {"summary": "Against measurements on dense films and bulk glasses of oxides and oxynitrides, this method's mean error, and its root-mean-square error in a change, were: density 1% low and 5% (45 cases); Young's modulus 18% low and 21% (29 cases); index 1% high and 3% (34 cases); dielectric constant κ 3% low and 37% (76 cases); Tauc gap 13% low and 23% (31 cases, and 1 with no value). Over amorphous materials of all sorts, they were 1% high and 2% for 50 bond lengths, and 1% high and 13% for 53 coordination numbers. No formation energy or thermal conductivity was compared.", "properties": {"density": {"bar": "met", "least_change_taken_as_resolved": "12%"}, "Young's modulus": {"bar": "missed, with an error in a change of 21% (23% among films), against a bar of 11% and 64% for predicting no change", "least_change_taken_as_resolved": "26%"}, "refractive index": {"bar": "missed, with an error in a change of 4.1% among films, against a bar of 3.5% and 19% for predicting no change", "least_change_taken_as_resolved": "7%"}, "dielectric constant κ": {"bar": "missed, with an error in a change of 37% (45% among films), against a bar of 15% and 90% for predicting no change", "least_change_taken_as_resolved": "57%"}, "Tauc gap": {"bar": "missed, with an error in a change of 23%, against a bar of 9% and 39% for predicting no change", "least_change_taken_as_resolved": "26%"}, "mean bond length": {"bar": "missed, with an error in a change of 2.7% among films, against a bar of 2% and 22% for predicting no change", "least_change_taken_as_resolved": "4%"}, "mean coordination number": {"bar": "missed, with an error in a change of 13% (15% among films), against a bar of 10% and 69% for predicting no change", "least_change_taken_as_resolved": "17%"}}}, "atoms_in_the_cell": {"O": 66, "Si": 30, "Ti": 3}, "density_g_per_cm3": 2.39, "youngs_modulus_gpa": 62.163, "mean_coordination": 4.0, "mean_bond_length_angstrom": 1.637, "formation_energy_ev_per_atom": -2.984, "bulk_modulus_gpa": 38.528, "shear_modulus_gpa": 25.247, "failures": [], "structure_from_the_learned_potential": {"cubic_cell_side_angstrom": 11.253, "positions_angstrom": {"O": [[2.224, 1.811, 0.281], [2.579, 10.88, 5.572], [0.121, 10.559, 4.663], [9.353, 0.791, 5.338], [8.57, 8.33, 5.178], [2.047, 9.835, 3.073], [5.563, 4.094, 1.063], [8.236, 5.152, 5.435], [7.012, 9.55, 6.771], [1.539, 8.54, 5.422], [9.978, 0.79, 7.904], [9.905, 6.967, 9.774], [0.335, 3.624, 0.972], [4.203, 6.686, 0.564], [7.38, 0.851, 7.101], [4.626, 0.123, 4.19], [4.94, 2.337, 2.907], [4.194, 7.25, 6.878], [0.492, 6.626, 4.026], [4.237, 4.97, 2.826], [7.765, 6.575, 3.343], [10.505, 1.178, 2.962], [4.818, 1.925, 10.913], [0.56, 1.874, 5.005], [9.382, 3.587, 10.288], [0.501, 4.821, 9.395], [1.203, 6.161, 6.572], [2.165, 9.411, 0.267], [4.924, 11.135, 6.86], [11.056, 3.926, 3.549], [3.376, 8.568, 9.018], [2.314, 3.531, 7.511], [10.481, 5.844, 1.863], [6.907, 4.661, 7.565], [5.432, 6.547, 8.965], [9.085, 10.469, 9.778], [6.519, 0.31, 2.479], [9.583, 5.047, 7.739], [4.031, 0.292, 1.506], [9.795, 1.355, 0.436], [8.975, 10.656, 1.971], [7.558, 8.407, 9.999], [6.47, 10.671, 9.074], [6.647, 4.2, 3.628], [2.121, 3.894, 4.938], [2.839, 4.289, 0.76], [8.793, 2.91, 6.707], [2.926, 6.007, 8.859], [5.807, 4.003, 9.775], [9.784, 8.142, 2.938], [7.749, 5.805, 9.721], [7.267, 9.061, 2.859], [4.253, 4.64, 6.14], [7.343, 2.388, 0.124], [1.932, 2.608, 2.733], [3.08, 6.566, 4.703], [0.472, 10.22, 9.058], [0.765, 7.98, 1.763], [9.106, 3.599, 1.671], [8.231, 7.426, 7.673], [9.664, 9.543, 7.365], [3.773, 2.004, 5.873], [7.012, 10.281, 0.34], [5.81, 6.344, 5.009], [0.221, 10.642, 1.302], [3.281, 11.245, 10.064]], "Si": [[10.215, 0.332, 1.615], [7.089, 5.569, 4.391], [3.592, 0.96, 0.068], [1.315, 9.487, 1.644], [4.341, 6.199, 5.654], [3.966, 5.348, 1.233], [3.138, 3.462, 6.122], [10.537, 4.25, 2.052], [1.841, 3.089, 1.179], [4.0, 7.161, 8.49], [8.93, 2.723, 0.302], [1.085, 3.071, 4.044], [3.985, 0.416, 5.646], [10.73, 0.769, 4.514], [8.895, 1.323, 6.803], [1.62, 9.946, 4.658], [4.994, 0.726, 2.75], [6.404, 10.871, 7.458], [8.321, 8.07, 3.597], [7.548, 10.012, 10.102], [8.404, 8.729, 6.723], [5.919, 3.062, 11.054], [8.396, 7.26, 9.288], [7.414, 10.361, 1.901], [5.393, 3.843, 2.72], [11.011, 7.134, 2.677], [8.365, 4.442, 6.87], [10.2, 10.549, 8.562], [1.572, 6.941, 5.19], [6.398, 5.263, 8.977]], "Ti": [[1.629, 5.135, 8.038], [10.003, 5.103, 9.481], [2.229, 9.797, 9.781]]}}, "structure_relaxed_by_dft": {"cubic_cell_side_angstrom": 11.236, "positions_angstrom": {"O": [[2.2, 1.794, 0.275], [2.551, 10.865, 5.591], [0.096, 10.544, 4.665], [9.318, 0.819, 5.3], [8.518, 8.283, 5.176], [2.027, 9.834, 3.074], [5.569, 4.081, 1.045], [8.257, 5.13, 5.418], [7.012, 9.545, 6.783], [1.52, 8.519, 5.406], [10.001, 0.765, 7.859], [9.882, 6.982, 9.794], [0.332, 3.619, 0.968], [4.24, 6.642, 0.449], [7.387, 0.861, 7.112], [4.569, 0.134, 4.176], [4.889, 2.344, 2.872], [4.187, 7.261, 6.872], [0.506, 6.589, 4.004], [4.251, 5.004, 2.786], [7.744, 6.546, 3.319], [10.536, 1.194, 2.94], [4.792, 1.922, 10.892], [0.563, 1.874, 5.005], [9.374, 3.584, 10.26], [0.52, 4.86, 9.447], [1.211, 6.15, 6.567], [2.189, 9.4, 0.279], [4.921, 11.132, 6.843], [11.027, 3.918, 3.543], [3.381, 8.558, 9.016], [2.282, 3.524, 7.514], [10.442, 5.833, 1.85], [6.949, 4.656, 7.564], [5.448, 6.542, 8.93], [9.065, 10.447, 9.732], [6.488, 0.318, 2.5], [9.62, 5.081, 7.738], [4.009, 0.274, 1.487], [9.769, 1.333, 0.421], [8.956, 10.674, 2.047], [7.524, 8.402, 10.023], [6.439, 10.668, 9.075], [6.628, 4.172, 3.634], [2.114, 3.908, 4.934], [2.848, 4.268, 0.752], [8.837, 2.916, 6.736], [2.94, 5.983, 8.84], [5.784, 3.99, 9.736], [9.77, 8.125, 2.955], [7.737, 5.794, 9.741], [7.245, 9.04, 2.85], [4.242, 4.642, 6.158], [7.328, 2.368, 0.087], [1.932, 2.608, 2.73], [3.089, 6.559, 4.691], [0.477, 10.172, 9.051], [0.758, 7.96, 1.752], [9.08, 3.575, 1.657], [8.2, 7.409, 7.694], [9.669, 9.497, 7.336], [3.756, 2.013, 5.868], [7.04, 10.321, 0.353], [5.822, 6.322, 5.023], [0.198, 10.6, 1.278], [3.267, 11.228, 10.018]], "Si": [[10.2, 0.331, 1.615], [7.091, 5.542, 4.387], [3.569, 0.949, 0.053], [1.31, 9.469, 1.642], [4.342, 6.199, 5.656], [3.992, 5.332, 1.176], [3.119, 3.468, 6.13], [10.508, 4.237, 2.044], [1.839, 3.081, 1.172], [4.004, 7.149, 8.486], [8.911, 2.706, 0.278], [1.083, 3.074, 4.041], [3.957, 0.423, 5.646], [10.711, 0.779, 4.5], [8.9, 1.326, 6.789], [1.598, 9.935, 4.662], [4.954, 0.729, 2.739], [6.395, 10.871, 7.457], [8.294, 8.043, 3.589], [7.53, 10.012, 10.094], [8.386, 8.695, 6.722], [5.904, 3.047, 11.014], [8.367, 7.258, 9.312], [7.399, 10.364, 1.923], [5.377, 3.843, 2.706], [10.99, 7.114, 2.671], [8.408, 4.451, 6.869], [10.195, 10.511, 8.53], [1.574, 6.92, 5.179], [6.402, 5.254, 8.965]], "Ti": [[1.613, 5.13, 8.045], [10.011, 5.122, 9.498], [2.225, 9.772, 9.772]]}}, "run_times": ["melt and quench on the learned potential PET-MAD-S 1.6 (with VASP's single points, to correct its pressure), 4 runs (99 to 102 atoms): 4,987 to 5,962 s each on 4 vCPUs (AMD EPYC).", "r²SCAN+rVV10 relaxation in VASP, 6 runs (99 to 102 atoms): 333 to 955 s each on 16 vCPUs (AMD EPYC, Intel Xeon).", "r²SCAN response to a field in VASP, 4 runs (99 to 102 atoms): 738 to 2,007 s each on 16 vCPUs (AMD EPYC, Intel Xeon).", "r²SCAN response to a field in VASP (again, by damped steps, as the Born charges had missed their sum rule), 2 runs (99 to 102 atoms): 1,558 to 2,524 s each on 16 vCPUs (AMD EPYC).", "r²SCAN+rVV10 force constants in VASP, 4 runs (99 to 102 atoms): 476 to 760 s each on 16 vCPUs (AMD EPYC, Intel Xeon).", "r²SCAN+rVV10 elastic constants in VASP, 6 runs (99 to 102 atoms): 838 to 1,487 s each on 16 vCPUs (AMD EPYC, Intel Xeon).", "HSE06 levels in VASP, 4 runs (99 to 102 atoms): 134 to 180 s each on 16 vCPUs (AMD EPYC, Intel Xeon).", "r²SCAN optical spectrum in VASP, 4 runs (99 to 102 atoms): 474 to 661 s each on 16 vCPUs (AMD EPYC, Intel Xeon).", "melt and quench on the learned potential PET-MAD-S 1.6, 2 runs (99 atoms): 7,281 to 7,884 s each on 4 vCPUs (AMD EPYC)."]}